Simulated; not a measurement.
{"formula": "V3MoO6", "space_group": "R3", "property": "phonon spectrum", "method": {"name": "harmonic phonons by finite displacements in r²SCAN+U", "program": "Our DFT code for the forces and phonopy 4.13 for the dynamical matrices, with our own scripts for the force constants, their interpolation and the sums", "known_error": "In our tests of r²SCAN on magnetic insulators, mostly with a U, the highest optical frequency at Γ, without any longitudinal shift, was typically 1% from the measured one and at worst 35% (17 crystals), and the entropy, which lacks the spins' part, up to 22% too low (4). Those tests had phonopy's usual interpolation, and not this one, which hasn't been tested against measurement. It's least sure for the softest sound waves, which it can make too stiff or too soft, and so for the displacements, above all in layers, chains or molecules."}, "notes": ["The force constants are from frozen waves at 4 distinct wavevectors, on a superlattice that is at least 10 Å across. One further wave was calculated apart, and the interpolation doesn't use it.", "The LO–TO splitting is from Born charges and ε∞ found by perturbation theory in our DFT code with PBEsol+U, on the crystal as relaxed in PBEsol+U, with a U of 4.38 eV on Mo and 2.4 eV on V, so the longitudinal modes and the highest frequency are less sure than the rest.", "The sums over the modes are given whether or not the crystal survives to each temperature, and leave out anharmonicity, thermal expansion and the spins' part.", "An instability between the calculated wavevectors could be missed, as could a weak one to a uniform strain.", "The Debye temperature is that of a Debye spectrum with the same mean frequency, and can lie far from the usual one, which rests on the sound waves.", "Wavevectors q are in the reciprocal axes of the conventional cell.", "The remaining notes are on the crystal's structure and ground state.", "In r²SCAN+U, our DFT code puts Mo₂O₃, of which our lists have no measured sample, 0.2 eV per Mo below a mixture of Mo and MoO₂, with the metal at its fitted energy. VASP, whose U acts on other orbitals, puts it 0.1 eV above. So the energy of a reaction in which trivalent Mo changes its valence is unsure by a few tenths of an eV per Mo, which can bear on the energy above the hull.", "The gap in r²SCAN+U may be too narrow, but a U on Mo or W can also open a gap in a crystal that is really a metal.", "r²SCAN+U can choose the wrong magnetic order, or give one to a crystal that really has none."], "values": {"has_imaginary_modes": false, "highest_frequency_cm-1": 671, "optical_frequencies_at_gamma_cm-1": [205, 207, 207, 255, 267, 267, 281, 281, 312, 312, 339, 344, 344, 382, 382, 387, 408, 468, 468, 497, 500, 520, 520, 573, 573, 581, 655], "frequencies_at_zone_boundary_cm-1": {"q = (0, 0, 3/2)": [79, 79, 145, 145, 189, 213, 242, 242, 256, 277, 277, 299, 339, 339, 361, 361, 380, 392, 423, 423, 443, 443, 513, 513, 546, 555, 581, 581, 658, 671], "q = (0, 1/2, 1)": [103, 151, 161, 189, 197, 201, 214, 229, 245, 274, 298, 313, 325, 338, 352, 371, 394, 399, 410, 458, 465, 471, 493, 507, 523, 533, 589, 606, 633, 652], "q = (1/2, 0, 1/2)": [107, 146, 151, 168, 189, 198, 254, 262, 273, 280, 306, 309, 327, 334, 356, 358, 371, 392, 396, 427, 445, 457, 485, 494, 532, 560, 605, 611, 646, 648]}, "dispersion_cm-1": {"(ζ, 0, 0)": {"ζ = 0": [0, 0, 0, 205, 207, 212, 255, 267, 268, 281, 287, 312, 313, 339, 344, 344, 382, 387, 390, 408, 468, 497, 500, 514, 520, 568, 573, 581, 652, 655], "ζ = 3/4*": [104, 118, 167, 171, 187, 202, 219, 250, 263, 276, 294, 319, 322, 347, 352, 361, 376, 394, 406, 432, 448, 478, 496, 509, 523, 558, 580, 595, 652, 657], "ζ = 3/2": [103, 151, 161, 189, 197, 201, 214, 229, 245, 274, 298, 313, 325, 338, 352, 371, 394, 399, 410, 458, 465, 471, 493, 507, 523, 533, 589, 606, 633, 652]}, "(ζ, ζ, 0)": {"ζ = 0": [0, 0, 0, 205, 207, 212, 255, 267, 268, 281, 287, 312, 313, 339, 344, 344, 382, 387, 390, 408, 468, 497, 500, 514, 520, 568, 573, 581, 652, 655], "ζ = 1/3*": [116, 147, 164, 171, 185, 202, 221, 252, 275, 292, 302, 321, 323, 335, 347, 361, 390, 394, 415, 431, 451, 470, 488, 501, 520, 545, 602, 612, 637, 643], "ζ = 1/2": [103, 151, 161, 189, 197, 201, 214, 229, 245, 274, 298, 313, 325, 338, 352, 371, 394, 399, 410, 458, 465, 471, 493, 507, 523, 533, 589, 606, 633, 652]}, "(0, 0, ζ)": {"ζ = 0": [0, 0, 0, 206, 207, 207, 258, 267, 267, 281, 281, 312, 312, 344, 344, 375, 382, 382, 389, 413, 468, 468, 500, 520, 520, 573, 573, 580, 650, 656], "ζ = 3/4*": [38, 63, 130, 160, 204, 207, 235, 247, 262, 276, 293, 324, 325, 349, 360, 365, 377, 384, 397, 409, 456, 464, 515, 518, 519, 571, 571, 582, 654, 664], "ζ = 3/2": [79, 79, 145, 145, 189, 213, 242, 242, 256, 277, 277, 299, 339, 339, 361, 361, 380, 392, 423, 423, 443, 443, 513, 513, 546, 555, 581, 581, 658, 671]}}, "density_of_states": {"bin_width_cm-1": 40, "percent_of_modes": [0, 1, 3, 4, 8, 7, 7, 9, 11, 10, 5, 7, 7, 6, 4, 4, 6]}, "mean_frequency_cm-1": 369, "mean_frequency_by_element_cm-1": {"V": 280, "Mo": 220, "O": 438}, "debye_temperature_of_the_mean_frequency_K": 707, "widest_gap_cm-1": 14, "branch_groups": [{"branches": 28, "range_cm-1": [0, 619], "kinetic_energy_percent": {"O": 58, "V": 32, "Mo": 11}}, {"branches": 2, "range_cm-1": [633, 671], "kinetic_energy_percent": {"O": 91}}], "zero_point_energy_meV_per_atom": 68.6, "vibrational_free_energy_meV_per_atom": {"50 K": 68, "100 K": 68, "200 K": 61, "298 K": 47, "600 K": -30, "1000 K": -188}, "vibrational_entropy_J_per_K_mol_atoms": {"50 K": 0.5, "100 K": 2.9, "200 K": 9.9, "298 K": 16.7, "600 K": 31.6, "1000 K": 43.8}, "isochoric_heat_capacity_J_per_K_mol_atoms": {"50 K": 1.5, "100 K": 6.1, "200 K": 14.5, "298 K": 19.0, "600 K": 23.2, "1000 K": 24.3}, "isochoric_specific_heat_at_298_K_J_per_g_K": 0.55, "mean_on_site_force_constant_N_per_m": {"V": 273, "Mo": 348, "O": 199}, "rms_displacement_along_one_axis_at_298_K_Å": {"V": 0.063, "Mo": 0.06, "O": 0.074}, "rms_displacement_along_one_axis_at_0_K_Å": {"V": 0.038, "Mo": 0.032, "O": 0.053}, "rms_displacement_by_axis_at_298_K_Å": {"V": {"c": 0.064, "perpendicular to c": 0.062}, "Mo": {"c": 0.062, "perpendicular to c": 0.059}, "O": {"c": 0.08, "perpendicular to c": 0.071}}}, "structure": {"cell": {"a": 5.098, "c": 14.124}, "sites": [["V", "3a", 0, 0, 0], ["V", "3a", 0, 0, 0.1992], ["V", "3a", 0, 0, 0.5005], ["Mo", "3a", 0, 0, 0.6973], ["O", "9b", 0.0048, 0.687, 0.5975], ["O", "9b", 0.0143, 0.3066, 0.1011]], "relaxed_in": "r²SCAN+U (U = 1 eV on V and 2.7 eV on Mo)", "starting_structure": "a calculated one from the Materials Project"}, "ground_state": {"method": "r²SCAN+U", "program": "our DFT code", "energy_above_hull_meV_per_atom": 14, "magnetic_order": "antiferromagnetic"}, "notes_on_the_results": {"notes": ["For the interpolation, each force constant, apart from the dipoles' part, which is summed by Ewald's method, is shared among its pair's periodic images, with weights that fall as the seventh power of their distance, and the shares are then adjusted to meet Born and Huang's conditions of rotational invariance and zero stress. That leaves the modes at the superlattice's own wavevectors as they were calculated.", "Calculated apart, the lowest mode is 23 cm⁻¹ at q = (0, 0, 3/8), where the interpolation gives 22.", "The optical frequencies at Γ are without the shift of the longitudinal modes, which takes none above the highest.", "The zone's boundary is listed only where a wave doubles the cell. The softest mode there has 52% of its kinetic energy on Mo, 24% on O and 24% on V, and moves the atoms mostly perpendicular to c. Mo moves furthest.", "The forces are those of its calculated antiferromagnetic order at 0 K.", "The dispersion's lines are in the reciprocal axes of the conventional cell, and run from Γ up to the wave that doubles the primitive cell. A point with * is interpolated, which is least sure for the lowest branches, and can make a real mode imaginary, or an imaginary one real. At ζ = 0 the longitudinal modes have their shift for that direction."]}, "run_times": {"this_property": ["Our DFT code, r²SCAN+U single point, 103 runs (spin-polarised): from 18 s (20 atoms, 256 k-points) to 12 min (80 atoms, 64 k-points) on 16 vCPUs, summing to 4.7 h.", "Our DFT code, PBEsol+U single point, 5 runs (20 atoms, spin-polarised): from 7 s (49 k-points) to 22 s (256 k-points) on 4 vCPUs, summing to 60 s.", "Our DFT code, PBEsol+U single point (20 atoms, 242 k-points, spin-polarised): 9 s on 16 vCPUs (AMD EPYC).", "Our DFT code, PBEsol+U search for the lowest filling of the orbitals, 2 runs (20 atoms, 16 k-points, spin-polarised, light settings): 11 to 64 s each on 4 vCPUs (Intel Xeon).", "Our DFT code, PBEsol+U relaxation (20 atoms, 100 k-points, spin-polarised, 6 steps): 9 s on 16 vCPUs (AMD EPYC).", "Our DFT code, PBEsol+U single point with band energies (20 atoms, 242 k-points, bands at 119 k-points, spin-polarised): 4 s on one H100 GPU.", "Our DFT code, PBEsol+U single point with band energies, 2 runs (20 atoms, 242 k-points, spin-polarised): 28 s (bands at 23 k-points) and 45 s (bands at 26 k-points) on 4 vCPUs (Intel Xeon 6975P-C).", "Our DFT code, PBEsol+U DFPT permittivity and Born charges with their ground state (20 atoms, 108 k-points, 144-point k-mesh for the field's response in a reduced basis, spin-polarised): 7.8 min on 16 vCPUs (Intel Xeon).", "phonopy, phonon spectrum and thermal properties from given force constants (10 atoms): 6 s on 4 vCPUs (AMD EPYC).", "phonopy, phonon spectrum and thermal properties from given force constants (10 atoms): 50 s on 1 vCPU (Intel Xeon).", "phonopy, phonon density of states from given force constants (10 atoms): 23 s on 1 vCPU (Intel Xeon).", "phonopy, phonon dispersion from given force constants (10 atoms): 1 s on 1 vCPU (Intel Xeon).", "Together these used 77 vCPU-hours and 4 s of an H100."]}}